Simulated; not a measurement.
{"title": "A matched pair for the selective deposition of HfO₂: Hf(MeCp)₂Me₂, with no inhibitor, on Cu(111) and on Al₂O₃", "precursor": "Hf(MeCp)₂Me₂ [dimethylbis(methylcyclopentadienyl)hafnium]", "series": ["Selective deposition: each precursor, with no inhibitor, on two surfaces. The first is bare Cu(111), and the second is amorphous Al₂O₃ with 7.2 OH per nm²", "Selective deposition: Hf(MeCp)₂Me₂ [dimethylbis(methylcyclopentadienyl)hafnium], with no inhibitor, on two surfaces. The first is bare Cu(111), and the second is each member in turn"], "method": "Plane-wave PAW DFT, on periodic slabs. Learned potentials quenched any glass and proposed the poses and paths, and r²SCAN+rVV10 refined the lowest, so it gives the structures, bond lengths and charges. The other functionals' energies are single points on those structures, with hybrids only where the slab has a gap. A lower pose or path may exist, and only a few sorts of first reaction were searched.", "known_errors": "Such calculations failed our test of whether they predict a measured selectivity. A kinetic rule, which we fixed beforehand, turned their energies into a call of growth on one surface, on the other, or with no selectivity. It was right for 22 of 50 published cases (44%), where always saying “no selectivity” is right for 25. Of the 25 selective cases it got 6 and had 3 backwards, and it called 9 of the other 25 selective. Where all the functionals agreed it was right for 19 of 38. On 24 further cases it got 11, as does that same guess. This tests the slabs, the energies and that rule together, and says nothing of any one energy's accuracy. The simpler comparisons of rates that are given here weren't tested themselves, and neither they nor the methods' agreement should be read as a forecast of whether or where a film grows. Each surface is one small, ideal patch, which is taken to stay as it is. A rate is that of the most reactive site that was found, however scarce, so a face with few such sites can seem as reactive as one with many. Steps, grain boundaries, dirt, later reactions, the precursor's decomposition in the gas and the growth of nuclei are left out, so a ratio of first steps' rates isn't a film's selectivity. This method's transition states missed our check against measurements: r²SCAN+rVV10 put 18 of 19, mostly of small molecules on silicon and metals, lower against the gas than experiments do, and was off by 0.38 eV on average (76% of their mean size, or 3.7 decades in a rate at 250 °C), and rev-vdW-DF2 by 0.30 eV (59%). A second check judged r²SCAN+rVV10's mean errors by pass marks that we fixed beforehand. Its measurements are mostly of small molecules, and its desorptions mostly of weakly bound ones, near 200 K. The 55 free-energy barriers to desorption from metals were 22% off, mostly too high, which passes, but is no better than guessing one value for all (rev-vdW-DF2 was 30% off, mostly too low, and misses). Without Au and Ag r²SCAN+rVV10's error is 32%, which would miss. The 31 on bare oxides and graphite were 18% off, which passes (rev-vdW-DF2 was 29% off, and misses). The 20 prefactors of desorption were 1.5 decades off, mostly too high, which only just passes, but is no better than guessing one value for all. The 16 free-energy barriers to a first reaction on metals were 26% off, mostly too low, which misses (rev-vdW-DF2 was 26% off, mostly too low, and misses). The 14 free-energy barriers to a layer's decomposition on metals were 51% off, mostly too high, which misses, and is no better than guessing one value for all (rev-vdW-DF2 was 50% off, and misses). The worst was four times too high, in a perfect layer that left its fragments no free site, and 3 more layers gave no value. The 10 chances that a precursor reacts at a collision were 4.2 decades off, too high in 8, which misses, and is no better than guessing one value for all (rev-vdW-DF2 was 4.0 decades off, too high in 8, and misses). About half of those references are our estimates from the dose that saturates a face, whereas the calculation is for its best site. The 12 chances that H₂ or CH₄ reacts at a collision with a metal were 1.6 decades off, too high in 12, which passes (rev-vdW-DF2 was 1.0 decades off, too high in 10, and passes). The 43 full layers' densities were 27% off, which misses. On metals the outcome was right for 42 of 43 molecules that react on heating, and 18 of 27 that leave whole, which misses. Another 5 of its slowest cases hadn't ended. No rate was checked for a precursor of Mo, Ru or Hf, on a native oxide, or for any precursor on a layer. The Al₂O₃ slab isn't in its lowest form. The values here count from the slab as it was prepared, unless they say otherwise.", "definitions": "Energies are electronic ones, in eV, with no zero-point term. A binding energy, a top and a reaction energy count from the surface and the molecule apart, and are negative where they lie lower. A reaction's top is its highest saddle, or what stands in for one, and its products may lie higher still. Its barrier is that top above the whole molecule's bound state, as it's given. No barrier was searched between that state and the gas or a path's start, so the desorption barrier is taken as the binding's size. A reaction's values are those of the site where its path was followed, and its product may lie lower at another. A table of the fastest reaction's rates takes each method's own fastest at each temperature. A star marks what is bound to the surface, and ·H a molecule or ligand that has taken up a hydrogen.", "rates": {"about": "Rates are by transition-state theory, from each named method's energies on r²SCAN+rVV10's structures, with a value for each temperature. The spread is the range of the methods' logarithms. rev-vdW-DF2 and optB88-vdW are close kin, so their agreement shows little. Gases are ideal, with their translation, rigid rotation, symmetry number and spin. Calculated vibrations are r²SCAN+rVV10's harmonic ones, of the whole molecule and of the surface's light atoms that it engages. A small imaginary one counts as real, and any under 50 cm⁻¹ is raised to that. Estimated vibrations come from a rule of ours, which turns a gas's rigid motions into soft vibrations and is fitted to calculated ones, so their prefactors are only typical ones. On 919 calculated states, most of them outside that fit, it misses the free energy's thermal part by 12% on average (about 13-fold in a rate at 280 °C), and by far more with bulky ligands, so it's shifted to match a like calculated state where there is one. Every site is taken to cover 0.2 nm², to match the calculated one, to ignore its neighbours and to trap each molecule that strikes it while it's empty. Desorption follows from that by detailed balance. “At once” marks a constant over kT/h, about 10¹³ s⁻¹, where this theory fails and no spread is given. A reaction's rate is how fast an unreacted site is converted for good, if that were its only reaction. A product can fall back until its by-product leaves, or until a further step uses it up, which is assumed to take a second. Only the time that a site spends unreacted is counted, so a rate can exceed that step's. An H atom that splits off an arriving molecule on a metal is assumed not to return. The rate includes the wait for a molecule, so it can't exceed the collisions, and methods that all reach that limit may still differ on the barrier. Tunnelling, other conformers and a weakly bound molecule's free gliding are left out, so the spread isn't the whole error. These are single steps on an ideal face, and not rates of growth.", "celsius": [150, 250, 350], "pressures_Pa": {"precursor": 10}}, "surfaces": {"Cu(111)": {"is": "bare Cu(111)", "work_function_eV": {"r²SCAN+rVV10": 4.94}}, "Al₂O₃": {"is": "amorphous Al₂O₃ with 7.2 OH per nm²", "note": "This is one patch of 1.1 nm² of one glass, whose sites differ from each other and from other patches'.", "slab's_band_edges_from_the_vacuum_eV": {"r²SCAN+rVV10": {"highest_filled": -6.72, "lowest_empty": -2.13}, "HSE06-D3(BJ)": {"highest_filled": -7.6, "lowest_empty": -1.92}}}}, "precursor_on_the_clean_surfaces": {"Cu(111)": {"cell": "1.48 nm², 108 atoms before the gas, 3×3 k-points and 510 eV", "whole_molecule": {"shortest_distances_Å": {"its H to the face's Cu": 2.05}, "bader_charge_of_the_bound_molecule_e": 0.04, "binding_energy_eV": {"r²SCAN+rVV10": -1.14, "rev-vdW-DF2": -0.84, "optB88-vdW": -1.02, "spread": "0.30 eV (26%)"}, "vibrations": "calculated", "desorption": {"log10_prefactor_per_second_at_250_C": 17.0, "log10_rate_constant_per_second": {"r²SCAN+rVV10": [4.0, 6.5, 8.2], "rev-vdW-DF2": [7.6, 9.4, 10.6], "optB88-vdW": [5.4, 7.7, 9.1], "spread": [3.6, 2.9, 2.4]}}}, "fastest_reaction_by_r²SCAN+rVV10_at_250_C": {"equation": "Hf(MeCp)₂Me₂ → C₁₄H₁₉Hf* + H*, by C–H scission", "doubts": ["Some of these results are doubtful; see the notes after them."], "sort": "scission of one of its C–H bonds", "lengths_at_its_top_Å": {"C–H, parting": 1.65}, "bader_charge_of_the_gas's_atoms_at_its_end_e": -0.73, "barrier_eV": {"r²SCAN+rVV10": 1.26, "rev-vdW-DF2": 1.38, "optB88-vdW": 1.51, "spread": "0.25 eV (20%)"}, "top_eV": {"r²SCAN+rVV10": 0.11, "rev-vdW-DF2": 0.54, "optB88-vdW": 0.49, "spread": "0.43 eV (391%)"}, "reaction_energy_eV": {"r²SCAN+rVV10": -0.95, "rev-vdW-DF2": -0.36, "optB88-vdW": -0.43, "spread": "0.59 eV (62%)"}, "vibrations": "calculated", "log10_prefactor_per_second_at_250_C": 12.7, "notes_on_the_results": {"doubts": ["By r²SCAN+rVV10 at 250 °C its H could return within a second, so its rate holds only if that H is carried off.", "Its reaction energy is that of a lower form of the product, to which no way was calculated."]}}, "log10_rate_of_the_fastest_reaction_per_site_per_second": {"r²SCAN+rVV10": [-0.9, -0.5, -0.5], "rev-vdW-DF2": [-5.5, -4.6, -3.9], "optB88-vdW": [-5.0, -4.1, -3.5], "spread": [4.6, 4.1, 3.4]}, "other_reactions": [{"equation": "Hf(MeCp)₂Me₂ → Hf(MeCp)₂Me* + Me*", "r²SCAN+rVV10": {"top_eV": -0.47, "reaction_energy_eV": -1.13}, "notes_on_the_results": {"doubts": ["At 250 °C its product mostly falls back."]}}, {"equation": "Hf(MeCp)₂Me₂ → Hf(MeCp)Me₂* + MeCp*", "doubts": ["Some of these results are doubtful; see the notes after them."], "r²SCAN+rVV10": {"top_eV": 0.12, "reaction_energy_eV": -1.25}, "notes_on_the_results": {"doubts": ["Its saddle is very loose, or another motion's.", "Its reaction energy is that of a lower form of the product, to which no way was calculated."]}}]}}, "comparison": {"about": "These are calculated steps on ideal slabs, and no forecast of whether or where a film grows, even where the methods agree. A rule that we built on such steps called 22 of 50 published cases of selective deposition rightly (44%), where always saying “no selectivity” gets 25. What follows comes from the same states as the rates above. The precursor's uptake is how often an empty site gains it for at least a second. Where the bound molecule stays that long, every collision is assumed to count, less any that a calculated saddle before that state turns back. Otherwise it's the collisions times the chance of its likeliest reaction that leaves its central atom there. It has a range where a product can fall back or carry that atom off, or where the whole molecule, if it ignored its neighbours, would fill most sites but leaves within a second, as the further step that uses that state up takes a second or no time. Where r²SCAN+rVV10 has a by-product leave within that second, its calculated exit is the further step, and gives no range.", "log10_of_the_precursor's_uptake_on_Cu(111)_over_that_on_Al₂O₃": {"r²SCAN+rVV10": ["-4.6 to 0.0", "-4.3 to -1.9", "-3.5 to -1.7"], "rev-vdW-DF2": ["-9.4 to -6.2", "-7.3 to -5.2", "-5.7 to -4.2"], "optB88-vdW": ["-9.1 to -5.6", "-8.2 to -5.7", "-7.3 to -5.6"], "spread": [6.2, 3.9, 3.9]}, "at_250_C": "By r²SCAN+rVV10, on Cu(111) the precursor is taken up by reacting (Hf(MeCp)₂Me₂ → C₁₄H₁₉Hf* + H*, by C–H scission), at about 10^0 s⁻¹, or at about 10^2 s⁻¹ if the product of another path (Hf(MeCp)₂Me₂ → Hf(MeCp)₂Me* + Me*), which can fall back, is used up at once. On Cu(111) that holds only if the H that it loses doesn't return. On Al₂O₃ the precursor is taken up by reacting (O–H* + Hf(MeCp)₂Me₂ → O–Hf(MeCp)₂Me* + CH₄), at about 10^4 s⁻¹. Its calculated uptake is at least tenfold faster on Al₂O₃ by all 3 methods."}, "run_times": {"about": "Measured hours of all the calculations that this pair draws on, most of which other records share. A card is a GPU.", "programs": ["dft", "dft", "PET-MAD-S 1.6.0", "dft-python", "simple-dftd3 1.7"], "r²SCAN+rVV10": {"core_hours": 2596.39}, "rev-vdW-DF2": {"core_hours": 137.5}, "optB88-vdW": {"core_hours": 126.4}, "HSE06-D3(BJ)": {"core_hours": 67.9, "card_hours": 0.01}, "ωB97M-V": {"core_hours": 579.98, "card_hours": 0.03}, "searches, and other runs": {"core_hours": 553.67, "card_hours": 0.21}}}